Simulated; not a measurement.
{"material": "amorphous Ti₀.₇Si₀.₃O₁.₂₂N₀.₅₂ on GaN", "family": "amorphous insulators on GaN and silicon carbide", "design": {"channel": "GaN", "host": "Ti", "guest": "Si", "share": 0.3, "nitrogen": 0.3}, "what": "one cell of amorphous Ti₀.₇Si₀.₃O₁.₂₂N₀.₅₂", "formula": "Ti28N20O50Si12", "method": "Quenched from the melt with the learned potential PET-MAD, which also gave the vibrations, and relaxed with its cell in r²SCAN (our DFT code). The gap with vibrations is from one snapshot, so its difference from the gap at rest is noisy. A gap is at Γ. It passes over one filled level for every 20 anions, and up to as many empty ones that are spread over fewer than ten atoms. The number of empty levels that are passed over is 2 in r²SCAN, 2 in HSE06, and in dielectric-dependent PBE0 2 at rest and 4 in the snapshot. So those four gaps may not all end on the same level. With 2 empty levels passed over in each, and the same filled ones, the gaps would be 2.77, 3.81, 4.23 and 4.13 eV. Our DFT code is version 0.2.0, and VASP is version 6.6.1, in our patched build r10. PET-MAD gives forces in two ways, as the gradient of its energy and by a quicker direct prediction, which needn't agree with it. This cell was quenched with the gradient, and the glasses in the method's own check against measurements with the direct forces. The optical permittivity is from r²SCAN in VASP.", "check_against_measurements": {"summary": "Barriers for holes were compared with 18 photoemission values from three groups, mostly of simple oxides on GaN. A change of insulator within one group's values was 0.63 eV off, against 1.03 eV for predicting no change, but among the metal oxides alone it was hardly better than predicting no change. Barriers for electrons failed the same check (1.6 eV off, no better than no change), and oxynitrides, the interface's own dipole and the other properties are unchecked.", "properties": {"barrier for holes": {"bar": "missed, with an error in a change of 0.63 eV, where 0.5 was allowed and predicting no change gives 1.03", "least_change_taken_as_resolved": "0.65 eV"}}, "failed": {"barrier for electrons": "an error in a change of 1.63 eV, against a bar of 0.50 and 1.60 for predicting no change"}}, "known_limit": "Against 12 measured cases on GaN and SiC, ten of this method's conduction edges were within about 0.8 eV, as often high as low. MgO's was about 3 eV too low, and that of an oxide of Al and Ti 1.5 eV too high. So a change in the barrier for electrons between insulators was no better than predicting none.", "caveats": ["By our own rule, a cell is partly crystallised if its cations' strongest Bragg peak is over half a perfect crystal's. Glassy ones have 0.15 to 0.4 of it, and some lie between.", "The hybrid's gaps of these glasses can miss those of real films by about 2 eV either way. Silica's is 9.9 eV against a measured 8.9 (Afanas'ev and Stesmans, 2000), and MgO's barriers on GaN are 2.3 eV for holes and 0.1 for electrons, against a measured 1.2 and 2.8 (Supardan and colleagues, 2019)."], "quench_ps": 13.8, "partly_crystallised": false, "density_g_cm3": 3.2, "optical_permittivity_zz": 4.729, "gap_ev": {"r2scan": 2.772, "hse06": 3.806, "dielectric_dependent_pbe0": 4.232, "dielectric_dependent_pbe0_with_vibrations": 4.293}, "cations": {"Si": {"anions_around": 4.0, "median_bond_angstrom": 1.66}, "Ti": {"anions_around": 5.071, "median_bond_angstrom": 1.954}}, "largest_force_left_ev_angstrom": 0.044, "structure_from_learned_potential": {"lattice_angstrom": [[11.323, 0.0, 0.0], [0.0, 11.323, 0.0], [0.0, 0.0, 11.323]], "sites_fractional": [["Ti", 0.5717, 0.2484, 0.0953], ["O", 0.1186, 0.563, 0.5462], ["O", 0.8656, 0.9273, 0.5162], ["Ti", 0.9881, 0.9241, 0.1401], ["Si", 0.7629, 0.3247, 0.9175], ["Ti", 0.0502, 0.9294, 0.8604], ["O", 0.8128, 0.5816, 0.1038], ["Ti", 0.1174, 0.1813, 0.42], ["Ti", 0.3074, 0.4243, 0.2567], ["O", 0.8495, 0.0328, 0.1808], ["Si", 0.5827, 0.7106, 0.9681], ["O", 0.498, 0.5916, 0.9563], ["O", 0.3065, 0.5346, 0.1342], ["Si", 0.1558, 0.1073, 0.0231], ["Ti", 0.2546, 0.9363, 0.2419], ["Si", 0.1046, 0.9276, 0.5819], ["O", 0.9283, 0.6292, 0.7758], ["O", 0.3811, 0.8612, 0.1358], ["Ti", 0.2838, 0.7311, 0.8168], ["O", 0.2175, 0.8795, 0.839], ["O", 0.3545, 0.2697, 0.2923], ["O", 0.3362, 0.7073, 0.5266], ["N", 0.4807, 0.7248, 0.3634], ["Ti", 0.0809, 0.467, 0.4069], ["O", 0.3996, 0.6352, 0.732], ["O", 0.6927, 0.2565, 0.2053], ["Si", 0.2394, 0.5366, 0.0087], ["N", 0.0136, 0.8776, 0.6978], ["O", 0.5085, 0.2513, 0.9248], ["N", 0.2745, 0.2179, 0.7469], ["O", 0.3254, 0.4157, 0.624], ["O", 0.0644, 0.0551, 0.5217], ["N", 0.0972, 0.8029, 0.5], ["O", 0.6283, 0.7239, 0.1076], ["Ti", 0.4729, 0.422, 0.9606], ["Ti", 0.374, 0.1387, 0.3723], ["O", 0.2345, 0.9698, 0.6302], ["O", 0.4663, 0.8768, 0.6597], ["N", 0.0911, 0.4976, 0.0092], ["O", 0.7949, 0.1874, 0.9594], ["Ti", 0.7696, 0.4276, 0.1613], ["O", 0.653, 0.5911, 0.6511], ["O", 0.9066, 0.3317, 0.1614], ["N", 0.3091, 0.5177, 0.3903], ["Ti", 0.5467, 0.5764, 0.7717], ["Ti", 0.997, 0.5029, 0.8639], ["O", 0.269, 0.0337, 0.0765], ["O", 0.2422, 0.7388, 0.314], ["Ti", 0.4948, 0.84, 0.2505], ["N", 0.0136, 0.6338, 0.3423], ["Si", 0.7622, 0.696, 0.169], ["N", 0.7573, 0.1059, 0.3858], ["O", 0.7659, 0.7, 0.3095], ["Si", 0.349, 0.2734, 0.6281], ["N", 0.1724, 0.6564, 0.7277], ["O", 0.88, 0.4071, 0.9106], ["Ti", 0.037, 0.6922, 0.6246], ["N", 0.9691, 0.1866, 0.3593], ["O", 0.1261, 0.3243, 0.4833], ["N", 0.666, 0.3819, 0.0182], ["O", 0.0485, 0.0715, 0.1081], ["N", 0.1387, 0.3963, 0.2518], ["N", 0.307, 0.4294, 0.9203], ["Ti", 0.264, 0.046, 0.7732], ["N", 0.3868, 0.9383, 0.3553], ["N", 0.0867, 0.8752, 0.2579], ["O", 0.5106, 0.0852, 0.0794], ["O", 0.1599, 0.2535, 0.0253], ["O", 0.4619, 0.3594, 0.1204], ["Ti", 0.5765, 0.2225, 0.7791], ["Ti", 0.7752, 0.6791, 0.7057], ["Ti", 0.4274, 0.9765, 0.0072], ["Ti", 0.2019, 0.3154, 0.8588], ["N", 0.7215, 0.8357, 0.7146], ["O", 0.2179, 0.0829, 0.313], ["Si", 0.0993, 0.7564, 0.3552], ["Ti", 0.8373, 0.1812, 0.2628], ["O", 0.8279, 0.825, 0.1337], ["Si", 0.7621, 0.0592, 0.9013], ["O", 0.7124, 0.9763, 0.0089], ["Si", 0.3448, 0.6608, 0.3865], ["O", 0.532, 0.1283, 0.3671], ["O", 0.2569, 0.6698, 0.9595], ["O", 0.0304, 0.8553, 0.0013], ["Si", 0.6326, 0.0264, 0.3718], ["Ti", 0.2741, 0.5703, 0.6122], ["O", 0.4032, 0.0333, 0.8548], ["Ti", 0.8876, 0.0839, 0.4886], ["O", 0.4887, 0.2394, 0.6458], ["N", 0.517, 0.838, 0.9223], ["O", 0.8458, 0.1071, 0.6398], ["O", 0.7507, 0.4775, 0.3039], ["O", 0.5239, 0.4265, 0.7965], ["O", 0.3127, 0.1902, 0.5137], ["O", 0.7135, 0.3059, 0.7841], ["Ti", 0.4554, 0.8495, 0.4954], ["O", 0.5944, 0.9307, 0.4742], ["O", 0.0861, 0.3981, 0.7824], ["O", 0.8822, 0.9945, 0.8524], ["Ti", 0.061, 0.3671, 0.1171], ["Ti", 0.8467, 0.9462, 0.6766], ["Si", 0.7411, 0.9454, 0.144], ["N", 0.6489, 0.0644, 0.8005], ["N", 0.6346, 0.9404, 0.2445], ["O", 0.929, 0.4476, 0.4369], ["Ti", 0.5742, 0.9102, 0.7744], ["O", 0.6755, 0.6603, 0.8649], ["N", 0.1295, 0.0795, 0.8772], ["O", 0.8723, 0.6638, 0.5609], ["Ti", 0.8618, 0.5944, 0.3991]]}, "structure_after_r2scan": {"lattice_angstrom": [[11.392, 0.143, 0.119], [0.143, 11.055, -0.338], [0.119, -0.338, 11.374]], "sites_fractional": [["Ti", 0.5706, 0.2565, 0.0987], ["O", 0.1255, 0.5613, 0.5349], ["O", 0.8648, 0.9212, 0.5162], ["Ti", 0.9897, 0.9243, 0.1361], ["Si", 0.7583, 0.327, 0.9221], ["Ti", 0.0509, 0.9353, 0.8588], ["O", 0.8186, 0.5765, 0.108], ["Ti", 0.1151, 0.1751, 0.4255], ["Ti", 0.3116, 0.4229, 0.246], ["O", 0.8495, 0.0391, 0.1813], ["Si", 0.5846, 0.7075, 0.9698], ["O", 0.4924, 0.595, 0.9555], ["O", 0.2932, 0.5434, 0.136], ["Si", 0.1584, 0.1079, 0.0285], ["Ti", 0.2574, 0.9265, 0.2396], ["Si", 0.1093, 0.9293, 0.5828], ["O", 0.9303, 0.623, 0.7785], ["O", 0.3901, 0.8565, 0.1329], ["Ti", 0.2824, 0.7241, 0.8154], ["O", 0.219, 0.8792, 0.8335], ["O", 0.344, 0.2616, 0.2775], ["O", 0.3389, 0.7143, 0.5231], ["N", 0.4859, 0.7289, 0.3599], ["Ti", 0.0743, 0.4642, 0.3996], ["O", 0.4035, 0.6323, 0.7248], ["O", 0.6883, 0.2613, 0.2075], ["Si", 0.2291, 0.5403, 0.0113], ["N", 0.0178, 0.8815, 0.6962], ["O", 0.5095, 0.2511, 0.9274], ["N", 0.2774, 0.2146, 0.746], ["O", 0.33, 0.4114, 0.6194], ["O", 0.0622, 0.0577, 0.5307], ["N", 0.0979, 0.8025, 0.4954], ["O", 0.6312, 0.7245, 0.1088], ["Ti", 0.4628, 0.4223, 0.9609], ["Ti", 0.3725, 0.1384, 0.3644], ["O", 0.2403, 0.9675, 0.6258], ["O", 0.474, 0.8766, 0.6581], ["N", 0.0829, 0.5008, 0.0133], ["O", 0.7862, 0.1895, 0.9659], ["Ti", 0.764, 0.4273, 0.1685], ["O", 0.6582, 0.5759, 0.6532], ["O", 0.9048, 0.3321, 0.1726], ["N", 0.3236, 0.5164, 0.3854], ["Ti", 0.5471, 0.5683, 0.7693], ["Ti", 0.9905, 0.5, 0.8714], ["O", 0.2682, 0.0279, 0.077], ["O", 0.2474, 0.7415, 0.3133], ["Ti", 0.5021, 0.8416, 0.2466], ["N", 0.0126, 0.6333, 0.3399], ["Si", 0.7656, 0.6994, 0.1699], ["N", 0.7546, 0.1159, 0.3966], ["O", 0.7699, 0.714, 0.3102], ["Si", 0.3525, 0.2663, 0.6281], ["N", 0.1764, 0.6582, 0.7158], ["O", 0.879, 0.4012, 0.9195], ["Ti", 0.0415, 0.6914, 0.6169], ["N", 0.9675, 0.1774, 0.3652], ["O", 0.1224, 0.3267, 0.4796], ["N", 0.6606, 0.3897, 0.0254], ["O", 0.0477, 0.0744, 0.1084], ["N", 0.1397, 0.3994, 0.2475], ["N", 0.3014, 0.4252, 0.923], ["Ti", 0.2707, 0.041, 0.774], ["N", 0.3898, 0.9438, 0.3498], ["N", 0.0877, 0.8692, 0.2493], ["O", 0.5086, 0.0914, 0.083], ["O", 0.1633, 0.2569, 0.0344], ["O", 0.4545, 0.3723, 0.1248], ["Ti", 0.5771, 0.2222, 0.7784], ["Ti", 0.7791, 0.6668, 0.7101], ["Ti", 0.4288, 0.9773, 0.0085], ["Ti", 0.1942, 0.3067, 0.8627], ["N", 0.7273, 0.8289, 0.7193], ["O", 0.2125, 0.0769, 0.3127], ["Si", 0.1002, 0.7562, 0.349], ["Ti", 0.8362, 0.1891, 0.2762], ["O", 0.8308, 0.825, 0.1292], ["Si", 0.7598, 0.0572, 0.9051], ["O", 0.7144, 0.9743, 0.0096], ["Si", 0.3519, 0.6639, 0.3826], ["O", 0.5294, 0.1423, 0.3701], ["O", 0.2428, 0.6708, 0.9564], ["O", 0.0302, 0.8548, 0.9918], ["Si", 0.6309, 0.0379, 0.3751], ["Ti", 0.2825, 0.5681, 0.5966], ["O", 0.4055, 0.0295, 0.8582], ["Ti", 0.8844, 0.0792, 0.4936], ["O", 0.4898, 0.224, 0.6452], ["N", 0.5233, 0.8371, 0.9223], ["O", 0.8453, 0.1067, 0.6466], ["O", 0.739, 0.4909, 0.3085], ["O", 0.517, 0.4179, 0.7954], ["O", 0.3105, 0.187, 0.51], ["O", 0.7132, 0.3051, 0.7887], ["Ti", 0.4562, 0.8579, 0.4938], ["O", 0.5901, 0.9429, 0.4729], ["O", 0.0833, 0.3924, 0.7858], ["O", 0.884, 0.996, 0.8533], ["Ti", 0.0542, 0.3733, 0.1198], ["Ti", 0.8475, 0.9435, 0.6787], ["Si", 0.7431, 0.9505, 0.1434], ["N", 0.651, 0.0612, 0.8033], ["N", 0.6373, 0.9476, 0.2453], ["O", 0.9213, 0.4481, 0.4232], ["Ti", 0.5781, 0.9056, 0.7748], ["O", 0.6777, 0.6485, 0.8664], ["N", 0.1351, 0.0872, 0.8796], ["O", 0.8764, 0.6626, 0.5648], ["Ti", 0.8601, 0.6027, 0.3972]]}, "run_times": ["r²SCAN and HSE06 on the channel's crystal in our DFT code (4 atoms): 11 s on 16 vCPUs (Intel Xeon).", "melt and quench of the insulator on the channel with PET-MAD, 10 runs (294 atoms): 707 to 3,909 s each on 16 vCPUs (AMD EPYC, Intel Xeon).", "r²SCAN relaxation of the stack in our DFT code, 10 runs (384 atoms): 303 to 1,377 s each on 16 vCPUs (AMD EPYC, Intel Xeon).", "melt, quench and vibrations of the glass with PET-MAD, on its energy's gradient, 6 runs (110 atoms): 3,798 to 5,255 s each on 4 vCPUs (AMD EPYC, Intel Xeon).", "r²SCAN relaxation of the glass in our DFT code, 6 runs (110 atoms): 140 to 404 s each on 16 vCPUs (AMD EPYC, Intel Xeon).", "levels of the glass in our DFT code, once with HSE06 and twice with dielectric-dependent PBE0, 6 runs (110 atoms): 355 to 1,153 s each on 16 vCPUs (AMD EPYC, Intel Xeon)."]}